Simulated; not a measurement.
{"formula": "ZnGa2Se3S", "space_group": "P1", "property": "lattice thermal conductivity", "of": {"temperature_K": 600}, "method": {"name": "the phonons' Boltzmann equation with three-phonon, four-phonon and isotope scattering, and wave-like tunnelling between branches, on forces from r²SCAN", "program": "The DFT code, phono3py 4.13 and FourPhonon 1.3, with our own scripts for the force constants", "known_error": "In our test of r²SCAN near 300 K on 44 crystals that are bonded in three dimensions, it lay typically 13% above single crystals' measured values and 50% above polycrystals', and one in ten was off by a factor of 2."}, "notes": ["Se and S are ordered here on sites with like surroundings, over which a real sample may mix them at random. The conductivity is the ordered model's. Scattering by disorder is left out, so the disordered alloy's may be several times lower, above all where it mixes unlike masses.", "The conductivity is a mean over directions, for the perfect lattice as it is at 0 K, whether or not that survives to this temperature.", "The force constants were fitted to the forces in 296 randomly displaced supercells, with Born charges found by perturbation theory with r²SCAN.", "The strongest bonds set the cubic forces' share, which says little of a loosely held atom.", "The carriers' medians are weighted by the heat that each mode carries, and that of the free path needn't be the product of the other two. These medians follow whichever modes still carry the heat, so more scattering can raise them.", "Branches are counted from the lowest at each wavevector.", "The phonons' mesh has 1,859 wavevectors, and a listed mode's share of the heat is that of all its equivalent wavevectors together. The modes nearest Γ also stand for the longer waves that the mesh misses, so their shares, and those of the lowest frequencies, depend on the mesh.", "Tunnelling between branches is in the conductivity, and is left out of the shares of the heat and of the medians.", "An element's sites are numbered in the order in which the structure lists them.", "Wavevectors q are in the reciprocal axes of the conventional cell.", "The remaining notes are on the crystal's structure and ground state.", "The gap in r²SCAN is typically 20 to 30% too narrow, by our tests."], "values": {"conductivity_W_per_m_K": 4.6, "conductivity_by_axis_W_per_m_K": {"a": 4.0, "b": 4.1, "c": 5.1}, "principal_conductivities_W_per_m_K": [4.0, 4.0, 5.7], "isotopically_pure_conductivity_W_per_m_K": 4.6, "conductivity_in_100_nm_grains_W_per_m_K": 2.7, "conductivity_by_axis_within_one_100_nm_grain_W_per_m_K": {"a": 2.4, "b": 2.5, "c": 3.0}, "frequency_below_which_heat_is_carried_in_100_nm_grains_cm-1": {"50%": 50, "90%": 85}, "percent_of_heat_by_the_lowest_three_branches_in_100_nm_grains": 86, "lattice_thermal_diffusivity_mm2_per_s": 2.6, "isochoric_heat_capacity_MJ_per_m3_K": 1.74, "heat_carriers": {"median_free_path_nm": 59, "median_speed_km_per_s": 2.3, "median_lifetime_ps": 23, "percent_of_heat_capacity_that_carries_half_the_heat": 1.0}, "frequency_below_which_heat_is_carried_cm-1": {"50%": 42, "90%": 72}, "percent_of_heat_by_frequency_cm-1": {"0 to 20": 13, "20 to 30": 18, "30 to 40": 15, "40 to 50": 19, "50 to 60": 16, "60 to 70": 9, "70 to 80": 4, "80 to 90": 2, "90 to 100": 2, "over 100": 3}, "percent_of_heat_by_branch": {"1": 36, "2": 29, "3": 27, "4": 2, "5": 1, "6": 1, "7 to 21": 4}, "modes_that_carry_the_most_heat": [{"branch": 3, "at": "q = (1/13, 0, 0)", "equivalent_wavevectors": 2, "frequency_cm-1": 20, "speed_km_per_s": 3.9, "lifetime_ps": 100, "percent_of_heat": 1.7}, {"branch": 3, "at": "q = (0, 1/13, −1/13)", "equivalent_wavevectors": 2, "frequency_cm-1": 21, "speed_km_per_s": 4.0, "lifetime_ps": 90, "percent_of_heat": 1.6}, {"branch": 3, "at": "q = (0, 0, 1/11)", "equivalent_wavevectors": 2, "frequency_cm-1": 22, "speed_km_per_s": 3.9, "lifetime_ps": 93, "percent_of_heat": 1.5}, {"branch": 1, "at": "q = (1/13, 0, 0)", "equivalent_wavevectors": 2, "frequency_cm-1": 11, "speed_km_per_s": 2.6, "lifetime_ps": 190, "percent_of_heat": 1.4}, {"branch": 1, "at": "q = (0, 1/13, −1/13)", "equivalent_wavevectors": 2, "frequency_cm-1": 11, "speed_km_per_s": 2.7, "lifetime_ps": 150, "percent_of_heat": 1.2}, {"branch": 3, "at": "q = (1/13, 0, −1/11)", "equivalent_wavevectors": 2, "frequency_cm-1": 25, "speed_km_per_s": 4.2, "lifetime_ps": 53, "percent_of_heat": 1.1}, {"branch": 3, "at": "q = (0, 1/13, 2/143)", "equivalent_wavevectors": 2, "frequency_cm-1": 25, "speed_km_per_s": 4.3, "lifetime_ps": 48, "percent_of_heat": 1.0}, {"branch": 1, "at": "q = (1/13, 0, −1/11)", "equivalent_wavevectors": 2, "frequency_cm-1": 11, "speed_km_per_s": 2.1, "lifetime_ps": 200, "percent_of_heat": 1.0}], "heat_capacity_weighted_anharmonic_linewidth_percent_of_frequency": 2.2, "cubic_forces_at_classical_thermal_displacements_percent_of_harmonic": 26, "four_phonon_percent_of_heat_carrying_phonons_scattering": 13, "tunnelling_percent_of_conductivity": 2}, "structure": {"cell": {"a": 5.497, "b": 5.516, "c": 6.636, "alpha": 114.56, "beta": 113.7, "gamma": 90.62}, "sites": [["Zn", "1a", 0, 0, 0], ["Ga", "1a", 0.5117, 0.5116, 0.0023], ["Ga", "1a", 0.7547, 0.2665, 0.51], ["Se", "1a", 0.1374, 0.1189, 0.7362], ["Se", "1a", 0.3802, 0.8766, 0.2702], ["Se", "1a", 0.8995, 0.4077, 0.2699], ["S", "1a", 0.6274, 0.6269, 0.7513]], "relaxed_in": "r²SCAN", "starting_structure": "a calculated one from the Open Quantum Materials Database"}, "ground_state": {"method": "r²SCAN", "program": "dft", "energy_above_hull_meV_per_atom": 4, "magnetic_order": "none"}, "notes_on_the_results": {"notes": ["The direction of the lowest principal value lies 20° from a.", "The conductivity would be 15% higher without four-phonon scattering, and unchanged in the relaxation-time approximation.", "Our own correction for the longest sound waves, which phono3py's mesh samples poorly, gives 10% of the conductivity.", "The grains' walls are taken to scatter every phonon. The conductivity in grains includes 0.10 W/(m K) of tunnelling, which was calculated again with the walls' scattering added to the modes' widths. The values by axis within one grain include tunnelling.", "By the fitted force constants, the lowest optical mode at Γ is 85 cm⁻¹, with 53% of its kinetic energy on Se (22% on Se2 and 19% on Se3), 28% on Zn and 17% on Ga; and the lowest mode of the waves that double the cell, at q = (0, 1/2, 0), is 51 cm⁻¹, with 50% of its kinetic energy on Se (22% on Se1 and 19% on Se3), 31% on Ga (20% on Ga2 and 12% on Ga1) and 15% on Zn. A mode can be low because its atoms are heavy, so these shares needn't show which atom is held most loosely.", "A separate calculation of its harmonic spectrum, by frozen waves, found no imaginary mode at its own wavevectors."]}, "run_times": {"this_property": ["Drawing of randomly displaced supercells: 2 s on 4 vCPUs (AMD EPYC).", "r²SCAN single point, 244 runs: from 14 s (21 atoms, 9 k-points) to 41 s (35 atoms, 9 k-points) on 4 vCPUs (AMD EPYC), summing to 1.8 h.", "r²SCAN single point, 56 runs: from 8 s (35 atoms, 12 k-points) to 23 s (35 atoms, 3×3×3 k-mesh) on 16 vCPUs (AMD EPYC), summing to 12 min.", "r²SCAN DFPT permittivity and Born charges with their ground state (7 atoms, 100 k-points, further k-points of its own for the field's response): 53 s on 16 vCPUs (AMD EPYC).", "phono3py and FourPhonon, phonon Boltzmann transport with three-phonon scattering and randomly sampled four-phonon processes, after a fit of force constants to given forces (7 atoms, 1,859 three-phonon q-points): 13 min on 16 vCPUs (AMD EPYC).", "Together these used 14 vCPU-hours."]}}